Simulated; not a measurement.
{"material": "amorphous Nb₀.₉Hf₀.₁O₂.₄₅ on Ge₇Sn", "family": "amorphous insulators on silicon, germanium and other cubic channels", "design": {"channel": "Ge7Sn", "host": "Nb", "guest": "Hf", "share": 0.1, "nitrogen": 0}, "what": "one cell of amorphous Nb₀.₉Hf₀.₁O₂.₄₅", "formula": "Hf3Nb26O71", "method": "Quenched from the melt with the learned potential PET-MAD, which also gave the vibrations, and relaxed with its cell in r²SCAN (our DFT code). The gap with vibrations is from one snapshot, so its difference from the gap at rest is noisy. A gap is at Γ. It passes over one filled level for every 20 anions, and up to as many empty ones that are spread over fewer than ten atoms. Our DFT code is version 0.2.0, and VASP is version 6.6.1, in our patched build r10. PET-MAD gives forces in two ways, as the gradient of its energy and by a quicker direct prediction, which needn't agree with it. This cell was quenched with the gradient, and the glasses in the method's own check against measurements with the direct forces. The optical permittivity is from r²SCAN in VASP.", "check_against_measurements": {"summary": "This method failed its check, against internal photoemission from one group on 12 channels and photoemission from seven groups on silicon. Between channels, a change in the insulator's conduction edge over the channel's valence edge was 0.68 eV off (root mean square), where 0.5 was allowed and predicting no change gives 0.70. A change of insulator was 0.69 eV off for electrons, against 0.64, and 0.87 for holes, against 0.92. Without silica, both were about twice as far off as predicting no change. Against internal photoemission, the conduction edges of insulators other than silica lay 0.5 eV too low on silicon, on average, and 0.5 eV too high on germanium. Barriers for holes were 0.7 eV too high on average, and Al₂O₃'s and HfO₂'s on silicon 0.9 to 2.3 eV too high. Nine of the alloy channels weren't compared, SiGe among them. The channel's gap, which the barrier for electrons subtracts, is unchecked, as are the density, the permittivity and the bonds.", "properties": {}}, "caveats": ["By our own rule, a cell is partly crystallised if its cations' strongest Bragg peak is over half a perfect crystal's. Glassy ones have 0.15 to 0.4 of it, and some lie between.", "The hybrid's gaps of these glasses can miss those of real films by about 2 eV either way. Silica's is 9.9 eV against a measured 8.9 (Afanas'ev and Stesmans, 2000)."], "quench_ps": 13.8, "partly_crystallised": false, "density_g_cm3": 3.993, "optical_permittivity_zz": 4.032, "gap_ev": {"r2scan": 3.348, "hse06": 4.349, "dielectric_dependent_pbe0": 5.093, "dielectric_dependent_pbe0_with_vibrations": 4.867}, "cations": {"Hf": {"anions_around": 5.333, "median_bond_angstrom": 2.036}, "Nb": {"anions_around": 5.269, "median_bond_angstrom": 1.941}}, "largest_force_left_ev_angstrom": 0.031, "structure_from_learned_potential": {"lattice_angstrom": [[11.943, 0.0, 0.0], [0.0, 11.943, 0.0], [0.0, 0.0, 11.943]], "sites_fractional": [["O", 0.338, 0.0804, 0.9556], ["Nb", 0.4337, 0.5687, 0.637], ["Nb", 0.2034, 0.1104, 0.022], ["Nb", 0.1759, 0.4205, 0.1078], ["O", 0.8948, 0.1038, 0.8335], ["O", 0.8247, 0.2065, 0.6136], ["O", 0.7122, 0.0104, 0.7071], ["Nb", 0.0571, 0.8754, 0.503], ["Nb", 0.9953, 0.7267, 0.7775], ["O", 0.0109, 0.0227, 0.4229], ["O", 0.7699, 0.043, 0.468], ["O", 0.0827, 0.3988, 0.2355], ["Nb", 0.0215, 0.2027, 0.7822], ["Nb", 0.3895, 0.1621, 0.4052], ["O", 0.2328, 0.4939, 0.4559], ["O", 0.1918, 0.9302, 0.9823], ["O", 0.8941, 0.8423, 0.8142], ["O", 0.8805, 0.4299, 0.3914], ["Nb", 0.2829, 0.7855, 0.3386], ["O", 0.5885, 0.8719, 0.4084], ["Nb", 0.8661, 0.444, 0.0536], ["Hf", 0.6473, 0.7202, 0.4776], ["O", 0.3532, 0.8675, 0.4697], ["O", 0.0604, 0.7459, 0.6412], ["O", 0.7204, 0.8308, 0.569], ["O", 0.0179, 0.1592, 0.2436], ["O", 0.313, 0.6551, 0.6126], ["O", 0.6737, 0.3029, 0.4479], ["O", 0.4504, 0.495, 0.4953], ["Nb", 0.3344, 0.9113, 0.9177], ["O", 0.7226, 0.965, 0.9512], ["O", 0.3521, 0.6445, 0.342], ["Nb", 0.6059, 0.5972, 0.1822], ["O", 0.5562, 0.6581, 0.598], ["O", 0.1557, 0.9059, 0.3577], ["O", 0.2206, 0.7737, 0.1922], ["O", 0.645, 0.7527, 0.9138], ["Nb", 0.3801, 0.4788, 0.3495], ["O", 0.4062, 0.8637, 0.2612], ["O", 0.2253, 0.1549, 0.3768], ["O", 0.399, 0.3133, 0.3827], ["O", 0.488, 0.9117, 0.9747], ["Nb", 0.3421, 0.9525, 0.6009], ["O", 0.4603, 0.6156, 0.7973], ["O", 0.6442, 0.6674, 0.3134], ["O", 0.7998, 0.3917, 0.9264], ["Nb", 0.8023, 0.3287, 0.5053], ["O", 0.5075, 0.4943, 0.2571], ["O", 0.5311, 0.0744, 0.4326], ["Hf", 0.6397, 0.9715, 0.5514], ["O", 0.168, 0.2848, 0.768], ["O", 0.5513, 0.5436, 0.0212], ["O", 0.5583, 0.7392, 0.1196], ["O", 0.2907, 0.4491, 0.2116], ["O", 0.4109, 0.09, 0.2674], ["O", 0.1702, 0.7251, 0.4548], ["O", 0.3141, 0.7591, 0.9683], ["O", 0.0185, 0.7916, 0.0871], ["O", 0.7455, 0.5435, 0.1402], ["Nb", 0.5165, 0.9649, 0.2972], ["O", 0.9463, 0.3428, 0.7745], ["O", 0.9178, 0.2248, 0.43], ["O", 0.4949, 0.9406, 0.6315], ["O", 0.9234, 0.6271, 0.2524], ["O", 0.9177, 0.5877, 0.7646], ["Nb", 0.8927, 0.7075, 0.1179], ["Nb", 0.8998, 0.089, 0.533], ["Nb", 0.5839, 0.6121, 0.8892], ["O", 0.0154, 0.4153, 0.031], ["O", 0.239, 0.4408, 0.941], ["Nb", 0.9112, 0.6094, 0.4133], ["O", 0.1526, 0.5276, 0.7049], ["O", 0.1904, 0.038, 0.1648], ["Nb", 0.6214, 0.8624, 0.0411], ["O", 0.1012, 0.7223, 0.8846], ["Nb", 0.2336, 0.4225, 0.7892], ["O", 0.6902, 0.5315, 0.8084], ["O", 0.943, 0.9436, 0.5962], ["Nb", 0.1733, 0.7388, 0.0452], ["O", 0.3716, 0.4312, 0.7145], ["O", 0.2076, 0.262, 0.0767], ["Nb", 0.1247, 0.0643, 0.3048], ["O", 0.8946, 0.6053, 0.0014], ["O", 0.1595, 0.59, 0.0774], ["O", 0.7778, 0.6147, 0.4845], ["O", 0.1766, 0.9261, 0.5879], ["O", 0.6105, 0.9648, 0.1738], ["O", 0.8442, 0.3365, 0.1666], ["Nb", 0.8056, 0.9782, 0.8221], ["O", 0.035, 0.1401, 0.6484], ["O", 0.0942, 0.1339, 0.9134], ["O", 0.782, 0.4304, 0.6327], ["Nb", 0.8323, 0.4586, 0.7744], ["Nb", 0.1659, 0.5931, 0.5477], ["Hf", 0.9542, 0.3107, 0.2854], ["O", 0.0157, 0.5522, 0.5169], ["O", 0.3443, 0.102, 0.5533], ["O", 0.9535, 0.7598, 0.4356], ["O", 0.3194, 0.9163, 0.7649], ["O", 0.7733, 0.8014, 0.1105]]}, "structure_after_r2scan": {"lattice_angstrom": [[12.316, 0.197, 0.112], [0.197, 11.765, 0.321], [0.112, 0.321, 11.744]], "sites_fractional": [["O", 0.3166, 0.0841, 0.9512], ["Nb", 0.4382, 0.5477, 0.6397], ["Nb", 0.1873, 0.1155, 0.0276], ["Nb", 0.1823, 0.429, 0.1135], ["O", 0.8913, 0.0937, 0.8222], ["O", 0.8101, 0.2041, 0.6076], ["O", 0.712, 0.011, 0.6945], ["Nb", 0.0601, 0.8768, 0.5181], ["Nb", 0.9908, 0.715, 0.795], ["O", 0.0102, 0.0264, 0.4306], ["O", 0.7666, 0.0346, 0.4614], ["O", 0.0861, 0.4109, 0.2395], ["Nb", 0.0184, 0.1978, 0.7789], ["Nb", 0.3846, 0.1569, 0.4022], ["O", 0.2436, 0.4799, 0.464], ["O", 0.1857, 0.9236, 0.9854], ["O", 0.8856, 0.8309, 0.8245], ["O", 0.8879, 0.4417, 0.3955], ["Nb", 0.2781, 0.7896, 0.3385], ["O", 0.587, 0.8591, 0.4081], ["Nb", 0.8777, 0.4575, 0.0417], ["Hf", 0.6536, 0.7075, 0.4853], ["O", 0.3528, 0.8799, 0.4604], ["O", 0.0491, 0.7521, 0.6557], ["O", 0.7098, 0.8202, 0.5803], ["O", 0.0242, 0.1732, 0.2438], ["O", 0.3228, 0.641, 0.6139], ["O", 0.6761, 0.3264, 0.4311], ["O", 0.4551, 0.484, 0.4905], ["Nb", 0.3305, 0.9153, 0.9243], ["O", 0.7093, 0.9736, 0.9378], ["O", 0.3434, 0.6411, 0.3417], ["Nb", 0.6232, 0.5989, 0.1839], ["O", 0.5626, 0.6313, 0.5998], ["O", 0.1543, 0.9073, 0.3658], ["O", 0.2085, 0.7774, 0.1986], ["O", 0.6202, 0.7651, 0.9084], ["Nb", 0.3889, 0.4797, 0.346], ["O", 0.4034, 0.8534, 0.2541], ["O", 0.2247, 0.1552, 0.379], ["O", 0.4033, 0.3078, 0.3756], ["O", 0.4781, 0.9226, 0.9831], ["Nb", 0.3437, 0.9481, 0.602], ["O", 0.4655, 0.587, 0.8004], ["O", 0.6607, 0.6478, 0.3229], ["O", 0.8082, 0.3968, 0.9224], ["Nb", 0.7963, 0.3373, 0.4994], ["O", 0.5117, 0.5015, 0.2529], ["O", 0.5245, 0.0662, 0.4272], ["Hf", 0.6346, 0.964, 0.5479], ["O", 0.1623, 0.2744, 0.7798], ["O", 0.5751, 0.5421, 0.023], ["O", 0.5705, 0.7401, 0.1285], ["O", 0.2978, 0.4435, 0.2097], ["O", 0.4011, 0.0819, 0.2652], ["O", 0.1788, 0.7257, 0.4691], ["O", 0.3158, 0.7593, 0.98], ["O", 0.0135, 0.7988, 0.082], ["O", 0.7669, 0.5685, 0.1274], ["Nb", 0.5059, 0.9542, 0.2965], ["O", 0.9385, 0.3347, 0.7595], ["O", 0.904, 0.2264, 0.4225], ["O", 0.4916, 0.9278, 0.6295], ["O", 0.9231, 0.6452, 0.2522], ["O", 0.9294, 0.5739, 0.7526], ["Nb", 0.8886, 0.7177, 0.107], ["Nb", 0.8849, 0.0866, 0.5302], ["Nb", 0.5866, 0.6151, 0.8845], ["O", 0.0206, 0.4237, 0.0249], ["O", 0.2443, 0.4382, 0.9428], ["Nb", 0.9237, 0.6207, 0.4153], ["O", 0.1569, 0.5209, 0.7109], ["O", 0.1832, 0.0315, 0.1711], ["Nb", 0.6166, 0.8742, 0.0333], ["O", 0.1053, 0.7217, 0.8879], ["Nb", 0.2364, 0.4072, 0.7939], ["O", 0.7055, 0.5557, 0.8061], ["O", 0.9375, 0.9464, 0.6087], ["Nb", 0.1697, 0.7505, 0.0455], ["O", 0.3703, 0.4094, 0.7151], ["O", 0.1973, 0.2624, 0.0793], ["Nb", 0.1225, 0.0707, 0.3126], ["O", 0.9081, 0.624, 0.9812], ["O", 0.1602, 0.5934, 0.08], ["O", 0.799, 0.6274, 0.4985], ["O", 0.18, 0.9238, 0.5933], ["O", 0.5993, 0.9651, 0.172], ["O", 0.8502, 0.3552, 0.1669], ["Nb", 0.8034, 0.9741, 0.8114], ["O", 0.0299, 0.1438, 0.6423], ["O", 0.0717, 0.1289, 0.9289], ["O", 0.7664, 0.4304, 0.6305], ["Nb", 0.8308, 0.4601, 0.7652], ["Nb", 0.1765, 0.581, 0.5504], ["Hf", 0.9565, 0.3246, 0.2855], ["O", 0.0324, 0.5517, 0.5096], ["O", 0.3458, 0.1028, 0.5595], ["O", 0.9697, 0.7683, 0.4377], ["O", 0.3201, 0.9134, 0.7696], ["O", 0.7711, 0.8147, 0.0944]]}, "run_times": ["r²SCAN and HSE06 on the channel's crystal in our DFT code (8 atoms): 55 s on 16 vCPUs (Intel Xeon).", "melt and quench of the insulator on the channel with PET-MAD, 10 runs (235 atoms): 581 to 1,154 s each on 16 vCPUs (AMD EPYC, Intel Xeon).", "r²SCAN relaxation of the stack in our DFT code, 10 runs (235 atoms): 431 to 1,075 s each on 16 vCPUs (AMD EPYC, Intel Xeon).", "melt, quench and vibrations of the glass with PET-MAD, on its energy's gradient, 6 runs (100 atoms): 2,597 to 3,628 s each on 4 vCPUs (AMD EPYC, Intel Xeon).", "r²SCAN relaxation of the glass in our DFT code, 6 runs (100 atoms): 145 to 1,783 s each on 16 vCPUs (AMD EPYC, Intel Xeon).", "levels of the glass in our DFT code, once with HSE06 and twice with dielectric-dependent PBE0, 6 runs (100 atoms): 257 to 800 s each on 16 vCPUs (AMD EPYC, Intel Xeon)."]}